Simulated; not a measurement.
{"formula": "Li3Cd2IrO6", "space_group": "C2/m", "property": "orbital make-up of the electronic states", "method": {"name": "r²SCAN, with Löwdin's projections of the states", "program": "our DFT code", "known_error": "In our tests on 61 crystals, our DFT code and VASP agreed within 0.05 eV on a centre and 1 point on a share nine times in ten, but another choice of orbitals often changes a share by 10 to 60% of itself, and typically moves a centre by 0.1 eV, or by 0.3 for an early metal's d and 0.7 for a metal's p."}, "notes": ["Our DFT code projects the states on free atoms' orbitals, made orthogonal by Löwdin's method, and our own script averages over energy, so counts and shares are approximate.", "A shell's centre is the mean energy of the middle 80% of its filled states, over all its element's atoms, and its marks are the means around their 10% and 90% points. Its count includes its share of the bonds, so a formally empty shell has one too.", "What a shell has below the lowest energy that is counted, as in the 2s bands of N, O and F, is left out, so its count can be short.", "In our tests against measurement (in arXiv:1505.05245 and arXiv:2007.11150), r²SCAN put the d states of Zn and Cd 1.6 to 3.2 eV too high.", "Energies are from the Fermi level, and states are counted down to −12 eV, or −17 for Cd 4d. A shell may have gaps between its marks, so its centre is a mean and needn't be a level. Weight in a distant band can pull a mark far out, and the centre too.", "Densities of states are of both spins, and are converged to about 5%, except beside narrow peaks and in dips. Those at the Fermi level are averaged over about 0.1 eV, so beside a steep edge they take in its tail.", "The rest of the states lies in shells that aren't named, such as most elements' outer s, or in no orbital, as between the atoms. Most metals' empty p shells aren't projected on, so their neighbours' counts and shares take in part of that weight.", "These states are calculated without spin–orbit coupling, which would split Ir 5d.", "The remaining notes are on the crystal's structure and ground state.", "The ground state's two gaps alone don't show whether spin–orbit coupling has inverted the bands.", "Without a U, r²SCAN can turn an insulating oxide or halide with moments into a metal.", "The magnetic orders were compared without spin–orbit coupling, which is strong on Ir, and can change which is lowest.", "r²SCAN can give a metal moments that are too large, or that the real one lacks, and can choose the wrong order."], "caution": "The crystal's structure or ground state is in some doubt; see the notes after the results.", "values": {"filled_shells": {"Cd 4d": {"electrons_per_atom": 9.9, "centre_eV": -7.76, "lower_mark_eV": -8.2, "upper_mark_eV": -5.8}, "Ir 5d": {"electrons_per_atom": 6.4, "centre_eV": -4.41, "lower_mark_eV": -7.1, "upper_mark_eV": -0.5}, "O 2p": {"electrons_per_atom": 5.1, "centre_eV": -3.59, "lower_mark_eV": -6.7, "upper_mark_eV": -1.6}}, "states_at_the_fermi_level_per_eV_per_atom": 0.15, "mean_states_per_eV_per_atom_in_ranges_from_the_fermi_level": {"−1.5 to 0 eV": 0.25, "−0.3 to 0 eV": 0.19, "0 to 0.3 eV": 0.29, "0 to 1.5 eV": 0.11}, "shares_at_the_fermi_level_percent": {"Ir 5d": 56, "O 2p": 36, "Cd 4d": 1, "the rest": 7}, "states_at_the_fermi_level_per_eV_per_atom_of_its_element": {"Cd 4d": 0.007, "Ir 5d": 1.03, "O 2p": 0.11}}, "structure": {"cell": {"a": 5.484, "b": 9.925, "c": 5.131, "beta": 109.01}, "sites": [["Li", "2a", 0, 0, 0], ["Li", "4g", 0, 0.3698, 0], ["Cd", "4h", 0, 0.1715, 0.5], ["Ir", "2d", 0, 0.5, 0.5], ["O", "4i", 0.2727, 0, 0.7319], ["O", "8j", 0.215, 0.3594, 0.7406]], "relaxed_in": "r²SCAN", "starting_structure": "a calculated one, made by putting other elements into a structure from the Materials Project or the Crystallography Open Database and relaxing it with the learned potential PET-OMat"}, "ground_state": {"method": "r²SCAN", "program": "our DFT code", "energy_above_hull_meV_per_atom": 70, "magnetic_order": "antiferromagnetic", "kind_of_order_is_decided_in_this_method": false}, "notes_on_the_results": {"notes": ["Within 1.5 eV of the Fermi level the density of states, per eV and atom and averaged over about 0.1 eV, is highest (0.52) at the lower end of that range. Within 1.5 eV of the Fermi level it is lowest (0.000) at +1.30 eV.", "The remaining notes are on the crystal's structure and ground state.", "The magnetic order is undecided, since the lowest states are too close to rank with confidence.", "By the formula's charges, its Ir has four 5d electrons, and in an octahedron spin–orbit coupling usually leaves such an ion with no moment (J = 0). So the real crystal may well have no moments on Ir, and no order of them. In our tests K₂OsBr₆ and Ba₂YIrO₆ kept their moments even with the coupling, though both are really non-magnetic (Warzanowski et al., doi:10.1103/PhysRevB.108.125120, 2023; and Hammerath et al., arXiv:1707.06027, 2017)."]}, "run_times": {"this_property": ["Our DFT code, r²SCAN single point with density of states (24 atoms, 256 k-points, 1,372-point k-mesh for the density of states, spin-polarised): 2.0 min on 16 vCPUs (AMD EPYC)."]}}